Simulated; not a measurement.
{"series": "A film of a wurtzite-type crystal (0001), 8 cation planes thick, at the polar bulk's lattice, between Al-ended CoAl(001) electrodes", "what_changes": "the film", "about": "These values are gathered from the members' own records, and the series may have further members that aren't given here. A pair of members is compared in the methods that have both. The methods disagree on it if two put it in opposite orders, each by more than any stated margin, and it's otherwise too close to tell if one is within that margin. Signs are counted likewise. A percentage is null where the mean size is within the margin. Agreement between methods doesn't show that they're right.", "quantities": [{"quantity": "the electron barrier at the top electrode, with the polarisation pointing towards it, with HSE06's band edges, in eV", "methods_and_checks": ["Each is a shorted, periodic stack at 0 K, relaxed in r²SCAN+rVV10 in VASP from one domain, with interfaces that the learned potential PET-MAD proposed. The other methods are single points on that structure. The electrodes are strained onto the film, by amounts and in cells that can differ between members. An alloy is one ordered arrangement. A stack with an electrode of pure Fe, Co or Ni has collinear spin, and any other has no spin, even if it's magnetic. A barrier is the distance from the Fermi level to the film's band edge, extrapolated to its outermost cations along the straight line of the electrostatic potential at its middle's atoms, whose slope is the field. In a polar (001) fluorite that line is fitted with a tail from each face, which falls to 31% a plane, so its field is the one that the middle would have without the faces' distortions. The values with HSE06's edges are r²SCAN+rVV10's, moved by HSE06's shift of the edge in the film's bulk, so for one bulk their changes are r²SCAN+rVV10's own. These ideal interfaces miss our marks against measured ones, which are rough, oxidised and full of defects. Our 52 barriers with HSE06's edges are a mean of 0.6 eV (28%) off, counting three that we couldn't calculate as wholly wrong, and their changes between electrodes 0.47 eV (94%), with 71% of signs right. In GaN the Fermi level always came out too near the valence band, by up to 1.2 eV. In our own tests, HSE06 in the whole stack differed from its edges alone by a mean of 0.15 eV, and by up to 0.7 (25%). An electrode twice as thick moved two stacks' barriers by up to 0.07 eV (3%), and Quantum ESPRESSO matched VASP's PBEsol barriers to a mean of 0.01 eV (under 1%). Faces of nearly the same energy can have very different barriers, and the search can miss a lower one. Between HfO₂, Hf₀.₅Zr₀.₅O₂ and ZrO₂ on one electrode, beyond the usual shift between those films, 30% of the barriers differed by over 0.25 eV (14% of their mean), and the worst by 2.5 eV, which can reverse the change on switching. So such a difference may come from the face that was found, and not from the film or electrode."], "members": [{"member": "AlN", "note": "Its cell has 58 Å², with an electrode strained by up to 5%.", "HSE06's edges on r²SCAN+rVV10's line-up": 3.01}, {"member": "Al₀.₆₇Sc₀.₃₃N", "note": "Its cell has 83 Å², with an electrode strained by up to 4%. It has doubts on spin.", "HSE06's edges on r²SCAN+rVV10's line-up": 1.88}, {"member": "Zn₀.₆₇Mg₀.₃₃O", "note": "Its cell has 82 Å², with an electrode strained by up to 3%. The film is reconstructed at the face that the polarisation points towards, which can move a barrier by several tenths of an eV. It has doubts on the k-mesh. ", "HSE06's edges on r²SCAN+rVV10's line-up": -0.19}]}, {"quantity": "the electron barrier at the top electrode, with the polarisation pointing towards it, in eV", "methods_and_checks": ["Each is a shorted, periodic stack at 0 K, relaxed in r²SCAN+rVV10 in VASP from one domain, with interfaces that the learned potential PET-MAD proposed. The other methods are single points on that structure. The electrodes are strained onto the film, by amounts and in cells that can differ between members. An alloy is one ordered arrangement. A stack with an electrode of pure Fe, Co or Ni has collinear spin, and any other has no spin, even if it's magnetic. A barrier is the distance from the Fermi level to the film's band edge, extrapolated to its outermost cations along the straight line of the electrostatic potential at its middle's atoms, whose slope is the field. In a polar (001) fluorite that line is fitted with a tail from each face, which falls to 31% a plane, so its field is the one that the middle would have without the faces' distortions. These ideal interfaces miss our marks against measured ones, which are rough, oxidised and full of defects. Our 52 barriers with HSE06's edges are a mean of 0.6 eV (28%) off, counting three that we couldn't calculate as wholly wrong, and their changes between electrodes 0.47 eV (94%), with 71% of signs right. In GaN the Fermi level always came out too near the valence band, by up to 1.2 eV. In our own tests, HSE06 in the whole stack differed from its edges alone by a mean of 0.15 eV, and by up to 0.7 (25%). An electrode twice as thick moved two stacks' barriers by up to 0.07 eV (3%), and Quantum ESPRESSO matched VASP's PBEsol barriers to a mean of 0.01 eV (under 1%). Faces of nearly the same energy can have very different barriers, and the search can miss a lower one. Between HfO₂, Hf₀.₅Zr₀.₅O₂ and ZrO₂ on one electrode, beyond the usual shift between those films, 30% of the barriers differed by over 0.25 eV (14% of their mean), and the worst by 2.5 eV, which can reverse the change on switching. So such a difference may come from the face that was found, and not from the film or electrode."], "members": [{"member": "AlN", "note": "Its cell has 58 Å², with an electrode strained by up to 5%.", "r²SCAN+rVV10": 2.91, "PBEsol": 2.41, "LDA": 2.48, "RPBE": 2.52}, {"member": "Al₀.₆₇Sc₀.₃₃N", "note": "Its cell has 83 Å², with an electrode strained by up to 4%. It has doubts on spin.", "r²SCAN+rVV10": 1.54, "PBEsol": 1.23, "LDA": 1.16, "RPBE": 1.36}, {"member": "Zn₀.₆₇Mg₀.₃₃O", "note": "Its cell has 82 Å², with an electrode strained by up to 3%. The film is reconstructed at the face that the polarisation points towards, which can move a barrier by several tenths of an eV. It has doubts on the k-mesh. ", "r²SCAN+rVV10": -0.58, "PBEsol": -0.69, "LDA": -0.69, "RPBE": -0.62}], "agreement": {"margin": 0.05, "all methods": {"on_each_member's_sign": {"agree": 3, "disagree": 0}, "on_each_pair's_order": {"agree": 3, "disagree": 0}}, "PBEsol against r²SCAN+rVV10": {"on_each_member's_sign": {"agree": 3, "disagree": 0}, "on_each_pair's_order": {"agree": 3, "disagree": 0}, "mean_difference": -0.307, "mean_absolute_difference_as_percent_of_the_mean_size": 18.3, "mean_absolute_difference_in_changes_between_members_as_percent_of_their_mean_size": 11.2}, "LDA against r²SCAN+rVV10": {"on_each_member's_sign": {"agree": 3, "disagree": 0}, "on_each_pair's_order": {"agree": 3, "disagree": 0}, "mean_difference": -0.307, "mean_absolute_difference_as_percent_of_the_mean_size": 18.3, "mean_absolute_difference_in_changes_between_members_as_percent_of_their_mean_size": 9.2}, "RPBE against r²SCAN+rVV10": {"on_each_member's_sign": {"agree": 3, "disagree": 0}, "on_each_pair's_order": {"agree": 3, "disagree": 0}, "mean_difference": -0.203, "mean_absolute_difference_as_percent_of_the_mean_size": 12.1, "mean_absolute_difference_in_changes_between_members_as_percent_of_their_mean_size": 10.0}}}, {"quantity": "the electron barrier at the top electrode, with the polarisation pointing away from it, with HSE06's band edges, in eV", "methods_and_checks": ["Each is a shorted, periodic stack at 0 K, relaxed in r²SCAN+rVV10 in VASP from one domain, with interfaces that the learned potential PET-MAD proposed. The other methods are single points on that structure. The electrodes are strained onto the film, by amounts and in cells that can differ between members. An alloy is one ordered arrangement. A stack with an electrode of pure Fe, Co or Ni has collinear spin, and any other has no spin, even if it's magnetic. A barrier is the distance from the Fermi level to the film's band edge, extrapolated to its outermost cations along the straight line of the electrostatic potential at its middle's atoms, whose slope is the field. In a polar (001) fluorite that line is fitted with a tail from each face, which falls to 31% a plane, so its field is the one that the middle would have without the faces' distortions. The values with HSE06's edges are r²SCAN+rVV10's, moved by HSE06's shift of the edge in the film's bulk, so for one bulk their changes are r²SCAN+rVV10's own. These ideal interfaces miss our marks against measured ones, which are rough, oxidised and full of defects. Our 52 barriers with HSE06's edges are a mean of 0.6 eV (28%) off, counting three that we couldn't calculate as wholly wrong, and their changes between electrodes 0.47 eV (94%), with 71% of signs right. In GaN the Fermi level always came out too near the valence band, by up to 1.2 eV. In our own tests, HSE06 in the whole stack differed from its edges alone by a mean of 0.15 eV, and by up to 0.7 (25%). An electrode twice as thick moved two stacks' barriers by up to 0.07 eV (3%), and Quantum ESPRESSO matched VASP's PBEsol barriers to a mean of 0.01 eV (under 1%). Faces of nearly the same energy can have very different barriers, and the search can miss a lower one. Between HfO₂, Hf₀.₅Zr₀.₅O₂ and ZrO₂ on one electrode, beyond the usual shift between those films, 30% of the barriers differed by over 0.25 eV (14% of their mean), and the worst by 2.5 eV, which can reverse the change on switching. So such a difference may come from the face that was found, and not from the film or electrode."]}, {"quantity": "the electron barrier at the top electrode, with the polarisation pointing away from it, in eV", "methods_and_checks": ["Each is a shorted, periodic stack at 0 K, relaxed in r²SCAN+rVV10 in VASP from one domain, with interfaces that the learned potential PET-MAD proposed. The other methods are single points on that structure. The electrodes are strained onto the film, by amounts and in cells that can differ between members. An alloy is one ordered arrangement. A stack with an electrode of pure Fe, Co or Ni has collinear spin, and any other has no spin, even if it's magnetic. A barrier is the distance from the Fermi level to the film's band edge, extrapolated to its outermost cations along the straight line of the electrostatic potential at its middle's atoms, whose slope is the field. In a polar (001) fluorite that line is fitted with a tail from each face, which falls to 31% a plane, so its field is the one that the middle would have without the faces' distortions. These ideal interfaces miss our marks against measured ones, which are rough, oxidised and full of defects. Our 52 barriers with HSE06's edges are a mean of 0.6 eV (28%) off, counting three that we couldn't calculate as wholly wrong, and their changes between electrodes 0.47 eV (94%), with 71% of signs right. In GaN the Fermi level always came out too near the valence band, by up to 1.2 eV. In our own tests, HSE06 in the whole stack differed from its edges alone by a mean of 0.15 eV, and by up to 0.7 (25%). An electrode twice as thick moved two stacks' barriers by up to 0.07 eV (3%), and Quantum ESPRESSO matched VASP's PBEsol barriers to a mean of 0.01 eV (under 1%). Faces of nearly the same energy can have very different barriers, and the search can miss a lower one. Between HfO₂, Hf₀.₅Zr₀.₅O₂ and ZrO₂ on one electrode, beyond the usual shift between those films, 30% of the barriers differed by over 0.25 eV (14% of their mean), and the worst by 2.5 eV, which can reverse the change on switching. So such a difference may come from the face that was found, and not from the film or electrode."]}, {"quantity": "the upward polarisation in the film's middle, as a share of the bulk's at the same strain, after relaxing from the upward state", "methods_and_checks": ["Each is a shorted, periodic stack at 0 K, relaxed in r²SCAN+rVV10 in VASP from one domain, with interfaces that the learned potential PET-MAD proposed. The other methods are single points on that structure. The electrodes are strained onto the film, by amounts and in cells that can differ between members. An alloy is one ordered arrangement. A stack with an electrode of pure Fe, Co or Ni has collinear spin, and any other has no spin, even if it's magnetic. The barriers' changes on switching also miss our mark. Eight are a mean of 0.7 eV (130%) from measured ones, which is worse than guessing no change. SrRuO₃'s screening length on BaTiO₃ is 2.1 and 3.4 times two measured ones. An electrode twice as thick moved two stacks' changes by 0.05 eV (14 and 10%). Faces of nearly the same energy can have very different barriers, and the search can miss a lower one. Between HfO₂, Hf₀.₅Zr₀.₅O₂ and ZrO₂ on one electrode, beyond the usual shift between those films, 30% of the barriers differed by over 0.25 eV (14% of their mean), and the worst by 2.5 eV, which can reverse the change on switching. So such a difference may come from the face that was found, and not from the film or electrode."], "members": [{"member": "AlN", "note": "Its cell has 58 Å², with an electrode strained by up to 5%.", "r²SCAN+rVV10": 1.02}, {"member": "Al₀.₆₇Sc₀.₃₃N", "note": "Its cell has 83 Å², with an electrode strained by up to 4%. It has doubts on spin.", "r²SCAN+rVV10": 1.04}, {"member": "Zn₀.₆₇Mg₀.₃₃O", "note": "Its cell has 82 Å², with an electrode strained by up to 3%. The film is reconstructed at the face that the polarisation points towards, which can move a barrier by several tenths of an eV. It has doubts on the k-mesh. ", "r²SCAN+rVV10": 0.99}]}, {"quantity": "the top electrode's electron barrier with the polarisation pointing away from it, less that with it pointing towards it, in eV", "methods_and_checks": ["Each is a shorted, periodic stack at 0 K, relaxed in r²SCAN+rVV10 in VASP from one domain, with interfaces that the learned potential PET-MAD proposed. The other methods are single points on that structure. The electrodes are strained onto the film, by amounts and in cells that can differ between members. An alloy is one ordered arrangement. A stack with an electrode of pure Fe, Co or Ni has collinear spin, and any other has no spin, even if it's magnetic. A barrier is the distance from the Fermi level to the film's band edge, extrapolated to its outermost cations along the straight line of the electrostatic potential at its middle's atoms, whose slope is the field. In a polar (001) fluorite that line is fitted with a tail from each face, which falls to 31% a plane, so its field is the one that the middle would have without the faces' distortions. A cubic electrode on a perovskite starts from one registry in both polarities, and otherwise each polarity has its own lowest interfaces. A change in their bonding can outweigh the imperfect screening, and reverse the sign. The barriers' changes on switching also miss our mark. Eight are a mean of 0.7 eV (130%) from measured ones, which is worse than guessing no change. SrRuO₃'s screening length on BaTiO₃ is 2.1 and 3.4 times two measured ones. An electrode twice as thick moved two stacks' changes by 0.05 eV (14 and 10%). Faces of nearly the same energy can have very different barriers, and the search can miss a lower one. Between HfO₂, Hf₀.₅Zr₀.₅O₂ and ZrO₂ on one electrode, beyond the usual shift between those films, 30% of the barriers differed by over 0.25 eV (14% of their mean), and the worst by 2.5 eV, which can reverse the change on switching. So such a difference may come from the face that was found, and not from the film or electrode."]}, {"quantity": "the top electrode's effective screening length, in Å", "methods_and_checks": ["Each is a shorted, periodic stack at 0 K, relaxed in r²SCAN+rVV10 in VASP from one domain, with interfaces that the learned potential PET-MAD proposed. The other methods are single points on that structure. The electrodes are strained onto the film, by amounts and in cells that can differ between members. An alloy is one ordered arrangement. A stack with an electrode of pure Fe, Co or Ni has collinear spin, and any other has no spin, even if it's magnetic. A barrier is the distance from the Fermi level to the film's band edge, extrapolated to its outermost cations along the straight line of the electrostatic potential at its middle's atoms, whose slope is the field. In a polar (001) fluorite that line is fitted with a tail from each face, which falls to 31% a plane, so its field is the one that the middle would have without the faces' distortions. The effective screening length is ε₀ times the barrier's change on switching, over the displacement field's. A cubic electrode on a perovskite starts from one registry in both polarities, and otherwise each polarity has its own lowest interfaces. A change in their bonding can outweigh the imperfect screening, and reverse the sign. The barriers' changes on switching also miss our mark. Eight are a mean of 0.7 eV (130%) from measured ones, which is worse than guessing no change. SrRuO₃'s screening length on BaTiO₃ is 2.1 and 3.4 times two measured ones. An electrode twice as thick moved two stacks' changes by 0.05 eV (14 and 10%). Faces of nearly the same energy can have very different barriers, and the search can miss a lower one. Between HfO₂, Hf₀.₅Zr₀.₅O₂ and ZrO₂ on one electrode, beyond the usual shift between those films, 30% of the barriers differed by over 0.25 eV (14% of their mean), and the worst by 2.5 eV, which can reverse the change on switching. So such a difference may come from the face that was found, and not from the film or electrode."]}, {"quantity": "the field along the polarisation, in MV/cm", "methods_and_checks": ["Each is a shorted, periodic stack at 0 K, relaxed in r²SCAN+rVV10 in VASP from one domain, with interfaces that the learned potential PET-MAD proposed. The other methods are single points on that structure. The electrodes are strained onto the film, by amounts and in cells that can differ between members. An alloy is one ordered arrangement. A stack with an electrode of pure Fe, Co or Ni has collinear spin, and any other has no spin, even if it's magnetic. A barrier is the distance from the Fermi level to the film's band edge, extrapolated to its outermost cations along the straight line of the electrostatic potential at its middle's atoms, whose slope is the field. In a polar (001) fluorite that line is fitted with a tail from each face, which falls to 31% a plane, so its field is the one that the middle would have without the faces' distortions. A cubic electrode on a perovskite starts from one registry in both polarities, and otherwise each polarity has its own lowest interfaces. A change in their bonding can outweigh the imperfect screening, and reverse the sign. The barriers' changes on switching also miss our mark. Eight are a mean of 0.7 eV (130%) from measured ones, which is worse than guessing no change. SrRuO₃'s screening length on BaTiO₃ is 2.1 and 3.4 times two measured ones. An electrode twice as thick moved two stacks' changes by 0.05 eV (14 and 10%). Faces of nearly the same energy can have very different barriers, and the search can miss a lower one. Between HfO₂, Hf₀.₅Zr₀.₅O₂ and ZrO₂ on one electrode, beyond the usual shift between those films, 30% of the barriers differed by over 0.25 eV (14% of their mean), and the worst by 2.5 eV, which can reverse the change on switching. So such a difference may come from the face that was found, and not from the film or electrode."]}]}